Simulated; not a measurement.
{"formula": "Cr3Ru", "space_group": "P4/mmm", "property": "magnetic moments under pressure", "method": {"name": "r²SCAN, from cells of slightly less and more volume with the shape and atoms relaxed, at 0 K", "program": "dft", "known_error": "In our tests of r²SCAN on three strongly magnetic metals, the net moment's fall with pressure was within 12% of the measured one in two of them, but three times too small in YFe₂, and in 29 crystals whose d ln m/d ln V was 1 or more, another meta-GGA found no magnetic order in half, and typically differed by a factor of two in the rest."}, "notes": ["r²SCAN can give V, Cr or Mn moments that are too large, or that the real metal lacks, and may then make it far too soft. In one test, on ten metals in which a third or more of the atoms were of those elements and had at least 1 μB, three bulk moduli were 24 to 43% below the measured ones, and the rest within 18%.", "The remaining notes are on the crystal's structure and ground state.", "r²SCAN puts the magnetic metals Cr, Fe and Co too low in energy beside many of their compounds, so one that has been made can seem unstable, most of all where that element is among its competing phases.", "r²SCAN can give a metal moments that are too large, or that the real one lacks, and can choose the wrong order."], "caution": "Some of these results are doubtful; see the notes after them.", "structure": {"cell": {"a": 2.927, "c": 6.054}, "sites": [["Cr", "1a", 0, 0, 0], ["Cr", "2h", 0.5, 0.5, 0.2391], ["Ru", "1b", 0, 0, 0.5]], "relaxed_in": "r²SCAN", "starting_structure": "a calculated one from the Alexandria database"}, "values": {"log_moment_slope_with_log_volume": 3.17, "hydrostatic_bulk_modulus_GPa": 115}, "ground_state": {"method": "r²SCAN", "program": "dft", "energy_above_hull_meV_per_atom": 122, "magnetic_order": "ferrimagnetic"}, "notes_on_the_results": {"notes": ["With 2% less and more volume (steps of 0.02 in ln V), and the shape and atoms relaxed, in the same magnetic order, the pressure changes by +2.55 and −2.04 GPa, which is a bulk modulus of 115 GPa. Each 1% of volume changes a by 0.25% and c by 0.50%.", "The integral of the spin density's size, which is 1.97 μB per atom, changes by −6.24% when squeezed and by +6.45% when stretched, so d ln m/d ln V is 3.17. The net moment changes by −0.074 and +0.068 μB per formula unit.", "Its elastic constants didn't settle whether the structure is mechanically stable, and these results are for it with its symmetry kept."]}, "run_times": {"this_property": ["r²SCAN relaxation in a fixed cell, 7 runs (4 atoms, 4,046 k-points, spin-polarised): from 9 s (1 step) to 23 s (3 steps) on 16 vCPUs, summing to 92 s."]}}